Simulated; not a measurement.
{"formula": "ThS2", "space_group": "Fm-3m", "property": "effective masses", "method": {"name": "r²SCAN without spin–orbit coupling or phonons, as the bare bands' conductivity masses, averaged over each edge's carriers at 300 K", "program": "The DFT code and BoltzTraP2 26.3.1", "known_error": "We have no test on the bands of thorium, whose masses depend strongly on the functional."}, "notes": ["The distance to the next band is the least at one k-point, among the states within 0.1 eV of the edge.", "In reality an actinide's 5f bands are much changed by spin–orbit coupling and by correlation, which are left out, so the figures for any edge that is made of them are only a rough guide.", "Coordinates of k are in the reciprocal axes of the conventional cell.", "The remaining notes are on the crystal's structure and ground state.", "The gap in r²SCAN is typically 20 to 30% too narrow, by our tests."], "values": {"electron_mass_mₑ": 1.4, "electron_density_of_states_mass_mₑ": 5.4, "effective_density_of_conduction_states_at_300_K_per_cm3": 3.1e+20, "conduction_bottom_at": "X", "distance_to_the_next_conduction_band_eV": 0.0, "hole_mass_mₑ": 0.68, "hole_density_of_states_mass_mₑ": 5.0, "effective_density_of_valence_states_at_300_K_per_cm3": 2.8e+20, "valence_top_at": "near k = (0.44, 0.44, 0)", "distance_to_the_next_valence_band_eV": 0.29}, "structure": {"cell": {"a": 6.68}, "sites": [["Th", "4a", 0, 0, 0], ["S", "8c", 0.25, 0.25, 0.25]], "relaxed_in": "r²SCAN", "starting_structure": "a calculated one from the Alexandria database"}, "ground_state": {"method": "r²SCAN", "program": "dft", "energy_above_hull_meV_per_atom": 0, "magnetic_order": "none"}, "run_times": {"this_property": ["r²SCAN single point with band energies, 7 runs (3 atoms, 5×5×5 k-mesh): from 3 s (bands at 1 k-point) to 7 s (bands at 320 k-points) on 4 vCPUs (Intel Xeon), summing to 37 s.", "BoltzTraP2, band interpolation and Boltzmann transport (3 atoms, 5 bands, 704 irreducible k-points): 35 s on 4 vCPUs (AMD EPYC).", "Together these used 4.8 vCPU-minutes."]}}